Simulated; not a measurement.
{"title": "A matched pair for the selective deposition of HfO₂: HfCl₄, with pyrrole as the inhibitor, on Cu(111) and on HfO₂", "precursor": "HfCl₄ [hafnium tetrachloride]", "inhibitor": "pyrrole", "co-reactant": "H₂O [water]", "series": ["Selective deposition: HfCl₄ [hafnium tetrachloride], after each inhibitor, on two surfaces. The first is bare Cu(111), and the second is amorphous HfO₂ with 6.7 OH per nm²"], "method": "Plane-wave PAW DFT, on periodic slabs. Learned potentials quenched any glass and proposed the poses and paths, and r²SCAN+rVV10 refined the lowest, so it gives the structures, bond lengths and charges. The other functionals' energies are single points on those structures, with hybrids only where the slab has a gap. A lower pose or path may exist, and only a few sorts of first reaction were searched. On a layer those were up to three sorts at what is left of the surface, and one attack on the inhibitor.", "known_errors": "Such calculations failed our test of whether they predict a measured selectivity. A kinetic rule, which we fixed beforehand, turned their energies into a call of growth on one surface, on the other, or with no selectivity. It was right for 22 of 50 published cases (44%), where always saying “no selectivity” is right for 25. Of the 25 selective cases it got 6 and had 3 backwards, and it called 9 of the other 25 selective. Where all the functionals agreed it was right for 19 of 38. On 24 further cases it got 11, as does that same guess. This tests the slabs, the energies and that rule together, and says nothing of any one energy's accuracy. The simpler comparisons of rates that are given here weren't tested themselves, and neither they nor the methods' agreement should be read as a forecast of whether or where a film grows. Each surface is one small, ideal patch, which is taken to stay as it is. A rate is that of the most reactive site that was found, however scarce, so a face with few such sites can seem as reactive as one with many. Steps, grain boundaries, dirt, later reactions, the precursor's decomposition in the gas and the growth of nuclei are left out, so a ratio of first steps' rates isn't a film's selectivity. This method's transition states missed our check against measurements: r²SCAN+rVV10 put 18 of 19, mostly of small molecules on silicon and metals, lower against the gas than experiments do, and was off by 0.38 eV on average (76% of their mean size, or 3.7 decades in a rate at 250 °C), and rev-vdW-DF2 by 0.30 eV (59%). A second check judged r²SCAN+rVV10's mean errors by pass marks that we fixed beforehand. Its measurements are mostly of small molecules, and its desorptions mostly of weakly bound ones, near 200 K. The 55 free-energy barriers to desorption from metals were 22% off, mostly too high, which passes, but is no better than guessing one value for all (rev-vdW-DF2 was 30% off, mostly too low, and misses). Without Au and Ag r²SCAN+rVV10's error is 32%, which would miss. The 31 on bare oxides and graphite were 18% off, which passes (rev-vdW-DF2 was 29% off, and misses). The 20 prefactors of desorption were 1.5 decades off, mostly too high, which only just passes, but is no better than guessing one value for all. The 16 free-energy barriers to a first reaction on metals were 26% off, mostly too low, which misses (rev-vdW-DF2 was 26% off, mostly too low, and misses). The 14 free-energy barriers to a layer's decomposition on metals were 51% off, mostly too high, which misses, and is no better than guessing one value for all (rev-vdW-DF2 was 50% off, and misses). The worst was four times too high, in a perfect layer that left its fragments no free site, and 3 more layers gave no value. The 10 chances that a precursor reacts at a collision were 4.2 decades off, too high in 8, which misses, and is no better than guessing one value for all (rev-vdW-DF2 was 4.0 decades off, too high in 8, and misses). About half of those references are our estimates from the dose that saturates a face, whereas the calculation is for its best site. The 12 chances that H₂ or CH₄ reacts at a collision with a metal were 1.6 decades off, too high in 12, which passes (rev-vdW-DF2 was 1.0 decades off, too high in 10, and passes). The 43 full layers' densities were 27% off, which misses. On metals the outcome was right for 42 of 43 molecules that react on heating, and 18 of 27 that leave whole, which misses. Another 5 of its slowest cases hadn't ended. No rate was checked for a precursor of Mo, Ru or Hf, on a native oxide, or for any precursor on a layer.", "definitions": "Energies are electronic ones, in eV, with no zero-point term. A binding energy, a top and a reaction energy count from the surface and the molecule apart, and are negative where they lie lower. A reaction's top is its highest saddle, or what stands in for one, and its products may lie higher still. Its barrier is that top above the whole molecule's bound state, as it's given. No barrier was searched between that state and the gas or a path's start, so the desorption barrier is taken as the binding's size. A reaction's values are those of the site where its path was followed, and its product may lie lower at another. A table of the fastest reaction's rates takes each method's own fastest at each temperature. But on a layer each reaction's way in from the gas was followed too, and gives the top where it's the harder step. A layer's loss counts from the intact layer, with any co-reactant apart. It's that of one of the better-held molecules, so a weaker one may go sooner, and the last ones later. A method that has no value for it is given r²SCAN+rVV10's in the fates. Those and the uptakes are a freshly dosed layer's, before any co-reactant. A star marks what is bound to the surface, and ·H a molecule or ligand that has taken up a hydrogen.", "rates": {"about": "Rates are by transition-state theory, from each named method's energies on r²SCAN+rVV10's structures, with a value for each temperature. The spread is the range of the methods' logarithms. rev-vdW-DF2 and optB88-vdW are close kin, so their agreement shows little. Gases are ideal, with their translation, rigid rotation, symmetry number and spin. Calculated vibrations are r²SCAN+rVV10's harmonic ones, of the whole molecule and of the surface's light atoms that it engages. A small imaginary one counts as real, and any under 50 cm⁻¹ is raised to that. Vibrations from the clean face are r²SCAN+rVV10's harmonic ones for the same sort of state without the inhibitor, so they leave out any entropy that crowding takes. Estimated vibrations come from a rule of ours, which turns a gas's rigid motions into soft vibrations and is fitted to calculated ones, so their prefactors are only typical ones. On 919 calculated states, most of them outside that fit, it misses the free energy's thermal part by 12% on average (about 13-fold in a rate at 280 °C), and by far more with bulky ligands, so it's shifted to match a like calculated state where there is one. Every site is taken to cover 0.2 nm², to match the calculated one, to ignore its neighbours and to trap each molecule that strikes it while it's empty. Desorption follows from that by detailed balance. “At once” marks a constant over kT/h, about 10¹³ s⁻¹, where this theory fails and no spread is given. A reaction's rate is how fast an unreacted site is converted for good, if that were its only reaction. A product can fall back until its by-product leaves, or until a further step uses it up, which is assumed to take a second. Only the time that a site spends unreacted is counted, so a rate can exceed that step's. A layer's group that leaves as a molecule counts as lost only once it's in the gas. An H atom that splits off an arriving molecule on a metal is assumed not to return. The rate includes the wait for a molecule, so it can't exceed the collisions, and methods that all reach that limit may still differ on the barrier. Tunnelling, other conformers and a weakly bound molecule's free gliding are left out, so the spread isn't the whole error. These are single steps on an ideal face, and not rates of growth.", "celsius": [150, 250, 350], "pressures_Pa": {"precursor": 10, "inhibitor": 100, "co-reactant": 100}}, "surfaces": {"Cu(111)": {"is": "bare Cu(111)", "work_function_eV": {"r²SCAN+rVV10": 4.93}}, "HfO₂": {"is": "amorphous HfO₂ with 6.7 OH per nm²", "note": "This is one patch of 1.2 nm² of one glass, whose sites differ from each other and from other patches'.", "slab's_band_edges_from_the_vacuum_eV": {"r²SCAN+rVV10": {"highest_filled": -5.69, "lowest_empty": -1.4}, "HSE06-D3(BJ)": {"highest_filled": -6.39, "lowest_empty": -1.07}}}}, "precursor_on_the_clean_surfaces": {"Cu(111)": {"cell": "0.88 nm², 64 atoms before the gas, 4×4 k-points and 510 eV", "whole_molecule": {"held_by": "4 bonds between its Hf and the face's Cu and 3 bonds between its Cl and the face's Cu", "shortest_distances_Å": {"its Hf to the face's Cu": 2.51, "its Cl to the face's Cu": 2.43}, "its_most_stretched_bond": "Hf–Cl, by 8%", "bader_charge_of_the_bound_molecule_e": -0.3, "binding_energy_eV": {"r²SCAN+rVV10": -1.24, "rev-vdW-DF2": -0.72, "optB88-vdW": -0.78, "spread": "0.52 eV (42%)"}, "vibrations": "calculated", "desorption": {"log10_prefactor_per_second_at_250_C": 16.5, "log10_rate_constant_per_second": {"r²SCAN+rVV10": [3.0, 5.6, 7.4], "rev-vdW-DF2": [9.2, 10.6, 11.6], "optB88-vdW": [8.5, 10.1, 11.1], "spread": [6.2, 5.0, 4.2]}}}, "fastest_reaction_by_r²SCAN+rVV10_at_250_C": {"equation": "HfCl₄ → HfCl₃* + Cl*", "doubts": ["Some of these results are doubtful; see the notes after them."], "sort": "scission of its Hf–Cl bond", "lengths_at_its_top_Å": {"Hf–Cl, parting": 2.95}, "bader_charge_of_the_gas's_atoms_at_its_end_e": -0.21, "reaction_energy_eV": {"r²SCAN+rVV10": -1.19, "rev-vdW-DF2": -0.71, "optB88-vdW": -0.77, "spread": "0.48 eV (40%)"}, "vibrations": "calculated", "log10_prefactor_per_second_at_250_C": 12.8, "notes_on_the_results": {"doubts": ["By r²SCAN+rVV10 at 250 °C its product mostly falls back, so its rate rests on the assumed further step, and would be higher if that is quicker, as when its parts move apart on the metal or one of them desorbs."]}}}, "HfO₂": {"cell": "1.19 nm², 105 atoms before the gas, 1×1 k-points and 540 eV", "whole_molecule": {"held_by": "2 bonds between its Hf and the face's O, 1 bond between its Cl and the face's Hf and 2 hydrogen bonds between its Cl and the face's H", "shortest_distances_Å": {"its Hf to the face's O": 2.13, "its Cl to the face's Hf": 2.75, "its Cl to the face's H": 2.24}, "its_most_stretched_bond": "Hf–Cl, by 9%", "bader_charge_of_the_bound_molecule_e": -0.12, "binding_energy_eV": {"r²SCAN+rVV10": -2.85, "rev-vdW-DF2": -2.36, "optB88-vdW": -2.59, "HSE06-D3(BJ)": -3.03, "ωB97M-V": -3.01, "spread": "0.67 eV (24%)"}, "vibrations": "calculated", "desorption": {"log10_prefactor_per_second_at_250_C": 17.6, "log10_rate_constant_per_second": {"r²SCAN+rVV10": [-15.0, -8.7, -4.5], "rev-vdW-DF2": [-9.2, -4.1, -0.6], "optB88-vdW": [-11.9, -6.3, -2.5], "HSE06-D3(BJ)": [-17.2, -10.5, -6.0], "ωB97M-V": [-16.9, -10.3, -5.9], "spread": [8.0, 6.4, 5.4]}}}, "fastest_reaction_by_r²SCAN+rVV10_at_250_C": {"equation": "O–H* + HfCl₄ → O–HfCl₃* + HCl", "sort": "exchange of its Cl with the face's O–H", "lengths_at_its_top_Å": {"O–H, parting": 1.39, "H–Cl, forming": 1.43, "Hf–O, forming": 1.88}, "reaction_energy_with_the_by_product_in_the_gas_eV": {"r²SCAN+rVV10": -1.53, "rev-vdW-DF2": -1.23, "optB88-vdW": -1.38, "HSE06-D3(BJ)": -1.68, "ωB97M-V": -1.65, "spread": "0.45 eV (29%)"}, "desorption_barrier_of_the_by_product_eV": {"r²SCAN+rVV10": 0.39, "rev-vdW-DF2": 0.37, "optB88-vdW": 0.41, "HSE06-D3(BJ)": 0.42, "ωB97M-V": 0.34, "spread": "0.08 eV (21%)"}, "vibrations": "calculated", "log10_prefactor_per_second_at_250_C": 12.5}, "other_reactions": [{"equation": "HfCl₄ → HfCl₃* + Cl*", "r²SCAN+rVV10": {"reaction_energy_eV": -2.65}, "notes_on_the_results": {"doubts": ["At 250 °C its product mostly falls back."]}}]}}, "inhibitor_on_the_clean_surfaces": {"Cu(111)": {"cell": "0.88 nm², 64 atoms before the gas, 4×4 k-points and 510 eV", "whole_molecule": {"held_by": "no bond or hydrogen bond, going by distances", "shortest_distances_Å": {"its C to the face's Cu": 2.63}, "bader_charge_of_the_bound_molecule_e": 0.1, "binding_energy_eV": {"r²SCAN+rVV10": -0.9, "rev-vdW-DF2": -0.64, "optB88-vdW": -0.7, "spread": "0.26 eV (29%)"}, "vibrations": "calculated", "desorption": {"log10_prefactor_per_second_at_250_C": 15.9, "log10_rate_constant_per_second": {"r²SCAN+rVV10": [6.4, 8.3, 9.5], "rev-vdW-DF2": [9.5, 10.7, 11.5], "optB88-vdW": [8.7, 10.1, 11.1], "spread": [3.1, 2.0]}}}, "fastest_reaction_by_r²SCAN+rVV10_at_250_C": {"equation": "pyrrole → NC₄H₄* + H*, by N–H scission", "doubts": ["Some of these results are doubtful; see the notes after them."], "sort": "scission of its N–H bond", "lengths_at_its_top_Å": {"N–H, parting": 1.52}, "bader_charge_of_the_gas's_atoms_at_its_end_e": -0.76, "reaction_energy_eV": {"r²SCAN+rVV10": -0.85, "rev-vdW-DF2": -0.31, "optB88-vdW": -0.29, "spread": "0.56 eV (66%)"}, "vibrations": "calculated", "log10_prefactor_per_second_at_250_C": 12.6, "notes_on_the_results": {"doubts": ["By r²SCAN+rVV10 at 250 °C its H could return within a second, so its rate holds only if that H is carried off.", "Its reaction energy is that of a lower form of the product, to which no way was calculated."]}}, "other_reactions": [{"equation": "pyrrole → C₄H₄N* + H*, by C–H scission", "doubts": ["Some of these results are doubtful; see the notes after them."], "r²SCAN+rVV10": {"reaction_energy_eV": -0.45}, "notes_on_the_results": {"doubts": ["Its reaction energy is that of a lower form of the product, to which no way was calculated."]}}]}, "HfO₂": {"cell": "1.19 nm², 105 atoms before the gas, 1×1 k-points and 540 eV", "whole_molecule": {"held_by": "no bond or hydrogen bond, going by distances", "shortest_distances_Å": {"its C to the face's Hf": 2.98}, "bader_charge_of_the_bound_molecule_e": 0.04, "binding_energy_eV": {"r²SCAN+rVV10": -0.88, "rev-vdW-DF2": -0.7, "optB88-vdW": -0.89, "HSE06-D3(BJ)": -0.96, "ωB97M-V": -0.97, "spread": "0.27 eV (31%)"}, "vibrations": "calculated", "desorption": {"log10_prefactor_per_second_at_250_C": 16.6, "log10_rate_constant_per_second": {"r²SCAN+rVV10": [7.4, 9.2, 10.4], "rev-vdW-DF2": [9.6, 11.0, 11.9], "optB88-vdW": [7.4, 9.2, 10.4], "HSE06-D3(BJ)": [6.6, 8.5, 9.8], "ωB97M-V": [6.4, 8.4, 9.7], "spread": [3.2, 2.6, 2.2]}}}, "fastest_reaction_by_r²SCAN+rVV10_at_250_C": {"equation": "OH* + pyrrole → NC₄H₄* + H₂O", "doubts": ["Its top is the highest structure on the lowest way through all that DFT's search calculated, and may be no true saddle.", "Some of these results are doubtful; see the notes after them."], "sort": "condensation of its N–H with the face's O–H group", "lengths_at_its_top_Å": {"N–H, parting": 1.64, "H–O, forming": 1.03, "Hf–N, forming": 2.31}, "reaction_energy_with_the_by_product_in_the_gas_eV": {"r²SCAN+rVV10": 0.65, "rev-vdW-DF2": 0.73, "optB88-vdW": 0.67, "HSE06-D3(BJ)": 0.53, "ωB97M-V": 0.61, "spread": "0.20 eV (31%)"}, "the_same_with_the_product_settled_to_a_lower_form_which_the_rates_do_not_use_eV": {"r²SCAN+rVV10": 0.17, "rev-vdW-DF2": 0.26, "optB88-vdW": 0.19, "HSE06-D3(BJ)": 0.02, "ωB97M-V": 0.14, "spread": "0.24 eV (141%)"}, "desorption_barrier_of_the_by_product_eV": {"r²SCAN+rVV10": 1.08, "rev-vdW-DF2": 0.95, "optB88-vdW": 1.04, "HSE06-D3(BJ)": 0.97, "ωB97M-V": 1.09, "spread": "0.14 eV (13%)"}, "vibrations": "calculated", "log10_prefactor_per_second_at_250_C": 11.6, "notes_on_the_results": {"doubts": ["An approximate top stands in for its transition state, so its rate is rough.", "Its rate has the by-product leave before the product takes its settled form. If the two go together, the reaction may last more readily than its rate says, by up to 3.9 decades in r²SCAN+rVV10 at 250 °C."]}}, "other_reactions": [{"equation": "pyrrole → NC₄H₄* + H*, by N–H scission", "doubts": ["Its top is the highest structure on the lowest way through all that DFT's search calculated, and may be no true saddle.", "Some of these results are doubtful; see the notes after them."], "r²SCAN+rVV10": {"reaction_energy_eV": -0.69}, "notes_on_the_results": {"doubts": ["At 250 °C its product mostly falls back.", "Its reaction energy is that of a lower form of the product, to which no way was calculated."]}}]}}, "inhibitor_layers": {"Cu(111)": {"form": "a layer of C₄H₄N from pyrrole, held by N–Cu and C–Cu bonds (pyrrole → C₄H₄N* + ½ H₂)", "molecules_in_the_cell": 6, "molecules_per_nm2": 4.0, "height_Å": 3.9, "bonds_to_the_face": {"C–Cu": {"for_each_molecule": 1.2, "mean_Å": 2.24}, "N–Cu": {"for_each_molecule": 1.2, "mean_Å": 2.02}}, "share_of_the_face_hidden_from_above": 0.91, "widest_opening_from_above_Å": 2.5, "widest_opening_with_one_missing_Å": 2.8, "energy_of_adding_the_first_eV": {"r²SCAN+rVV10": -0.52, "rev-vdW-DF2": -0.14, "optB88-vdW": -0.16, "spread": "0.38 eV (73%)"}, "loss_by_H₂O": {"equation": "C₄H₄N* + H₂O → pyrrole + OH*", "doubts": ["Some of these results are doubtful; see the notes after them."], "note": "In r²SCAN+rVV10 its top is crossed far faster than this, and the rate is set by the escape of what leaves.", "reaction_energy_with_the_by_product_adsorbed_eV": {"r²SCAN+rVV10": -0.46, "rev-vdW-DF2": -0.33, "optB88-vdW": -0.41, "spread": "0.13 eV (28%)"}, "reaction_energy_with_the_by_product_in_the_gas_eV": {"r²SCAN+rVV10": 0.61, "rev-vdW-DF2": 0.56, "optB88-vdW": 0.57, "spread": "0.05 eV (8%)"}, "the_same_with_the_product_settled_to_a_lower_form_which_the_rates_do_not_use_eV": {"r²SCAN+rVV10": 0.47, "rev-vdW-DF2": 0.42, "optB88-vdW": 0.42, "spread": "0.05 eV (11%)"}, "vibrations": "calculated", "notes_on_the_results": {"doubts": ["This is of H₂O's binding. The face has rearranged under the bound molecule, in that 2 of its Cu–N and 1 of its Cu–C bonds parted. The binding includes that, and no barrier to it was searched for.", "The layer is crowded, in that its weakest molecule gains 0.3 eV less than a lone one in r²SCAN+rVV10. Any one molecule's loss can relieve that, so a fast loss may only thin the layer."]}}, "notes_on_the_results": {"doubts": ["At 200 °C, with the inhibitor at 100 Pa and what it gives off at 0.1 Pa, this layer's free energy is about 0.5 eV a cell above that of a layer of 3 molecules, by r²SCAN+rVV10 and a lone molecule's thermal terms. So it would fill only with more of the inhibitor, or less of that gas."]}}, "HfO₂": {"form": "a layer of C₄H₄N from pyrrole, held by N–Hf bonds, in place of some of the face's OH (pyrrole + OH* → C₄H₄N* + H₂O)", "molecules_in_the_cell": 4, "molecules_per_nm2": 3.3, "height_Å": 2.9, "bonds_to_the_face": {"C–Hf": {"for_each_molecule": 0.5, "mean_Å": 2.54}, "N–Hf": {"for_each_molecule": 1.0, "mean_Å": 2.19}}, "share_of_the_face_hidden_from_above": 0.7, "widest_opening_from_above_Å": 3.3, "widest_opening_with_one_missing_Å": 4.8, "face's_protons_left_in_the_cell": {"O–H": 4}, "energy_of_adding_the_first_eV": {"r²SCAN+rVV10": 0.16, "rev-vdW-DF2": 0.25, "optB88-vdW": 0.18, "HSE06-D3(BJ)": 0.02, "ωB97M-V": 0.13, "spread": "0.23 eV (144%)"}, "loss_by_heat": {"equation": "C₄H₄N* + H* → pyrrole", "doubts": ["Some of these results are doubtful; see the notes after them."], "reaction_energy_with_the_by_product_in_the_gas_eV": {"r²SCAN+rVV10": 1.05, "rev-vdW-DF2": 0.85, "optB88-vdW": 1.01, "HSE06-D3(BJ)": 1.07, "ωB97M-V": 1.14, "spread": "0.29 eV (28%)"}, "vibrations": "calculated", "log10_rate_per_molecule_per_second": {"r²SCAN+rVV10": [5.3, 7.4, 8.7], "rev-vdW-DF2": [7.6, 9.0, 9.7], "optB88-vdW": [5.8, 7.8, 9.1], "HSE06-D3(BJ)": [5.0, 7.2, 8.6], "ωB97M-V": [4.2, 6.5, 7.8], "spread": [3.4, 2.5, 1.9]}, "notes_on_the_results": {"doubts": ["The layer is crowded, in that its weakest molecule gains 0.3 eV less than a lone one in r²SCAN+rVV10. Any one molecule's loss can relieve that, so a fast loss may only thin the layer."]}}, "loss_by_H₂O": {"equation": "C₄H₄N* + H₂O → pyrrole + OH*", "doubts": ["Some of these results are doubtful; see the notes after them."], "reaction_energy_with_the_by_product_in_the_gas_eV": {"r²SCAN+rVV10": -0.3, "rev-vdW-DF2": -0.36, "optB88-vdW": -0.23, "HSE06-D3(BJ)": -0.21, "ωB97M-V": -0.19, "spread": "0.17 eV (57%)"}, "vibrations": "calculated", "notes_on_the_results": {"doubts": ["A stretch of its way has no located saddle, and a higher one may lie there.", "The layer is crowded, in that its weakest molecule gains 0.3 eV less than a lone one in r²SCAN+rVV10. Any one molecule's loss can relieve that, so a fast loss may only thin the layer."]}}, "notes_on_the_results": {"doubts": ["At 200 °C, with the inhibitor at 100 Pa and what it gives off at 0.1 Pa, this layer's free energy is about 0.9 eV a cell above that of a layer of 1 molecule, by r²SCAN+rVV10 and a lone molecule's thermal terms. So it would fill only with more of the inhibitor, or less of that gas."]}}}, "precursor_on_a_full_layer": {"Cu(111)": {"doubts": ["Some of these results are doubtful; see the notes after them."], "whole_molecule": {"held_by": "bonding of its Hf to an inhibitor's N and bonding of its Cl to the face's Cu", "shortest_distances_Å": {"its Cl to the face's Cu": 2.45, "its Hf to an inhibitor's N": 2.21}, "height_of_its_Hf_above_the_undisturbed_layer's_highest_heavy_atom_Å": 0.2, "bader_charge_of_the_bound_molecule_e": -0.07, "binding_energy_eV": {"r²SCAN+rVV10": -1.21, "rev-vdW-DF2": -0.9, "optB88-vdW": -1.12, "spread": "0.31 eV (26%)"}, "vibrations": "estimated", "desorption": {"log10_prefactor_per_second_at_250_C": 16.8, "log10_rate_constant_per_second": {"r²SCAN+rVV10": [3.2, 5.8, 7.6], "rev-vdW-DF2": [6.8, 8.7, 10.0], "optB88-vdW": [4.2, 6.6, 8.3], "spread": [3.6, 2.9]}}}, "fastest_reaction_by_r²SCAN+rVV10_at_250_C": {"equation": "[C₄H₄N]* + HfCl₄ → Cl* + [C₄H₄N]HfCl₃*, where the inhibitor's group is in square brackets", "doubts": ["Some of these results are doubtful; see the notes after them."], "sort": "an attack at the N that anchors the inhibitor, with a ligand going to the face's Cu", "lengths_at_its_top_Å": {"Hf–Cl, parting": 3.46, "Hf–N, forming": 2.17}, "vibrations": "estimated", "log10_prefactor_per_second_at_250_C": 13.1, "notes_on_the_results": {"doubts": ["Its saddle wasn't followed down to the reactants and the products."]}}, "other_reactions": [{"equation": "HfCl₄ → HfCl₃* + Cl*", "doubts": ["Some of these results are doubtful; see the notes after them."], "notes_on_the_results": {"doubts": ["At 250 °C its product mostly falls back.", "Its saddle wasn't followed down to the reactants and the products.", "The search moved inhibitors by up to 2.0 Å across the face, and the energies include that. No barrier to those moves was calculated, so the layer may block more than this shows."]}}], "notes_on_the_results": {"doubts": ["The search moved inhibitors by up to 3.2 Å across the face, and the energies include that. No barrier to those moves was calculated, so the layer may block more than this shows."]}}}, "precursor_on_a_layer_with_one_molecule_missing": {"Cu(111)": {"doubts": ["Some of these results are doubtful; see the notes after them."], "not_searched": ["No further reaction was searched, since in the learned potential the precursor reacts freely with the face itself."], "whole_molecule": {"held_by": "bonding of its Hf to an inhibitor's N and bonding of its Cl to the face's Cu", "shortest_distances_Å": {"its Cl to the face's Cu": 2.34, "its Hf to an inhibitor's N": 2.33}, "height_of_its_Hf_above_the_undisturbed_layer's_highest_heavy_atom_Å": -0.3, "bader_charge_of_the_bound_molecule_e": -0.05, "binding_energy_eV": {"r²SCAN+rVV10": -2.13, "rev-vdW-DF2": -1.68, "optB88-vdW": -1.82, "spread": "0.45 eV (21%)"}, "vibrations": "estimated", "desorption": {"log10_prefactor_per_second_at_250_C": 16.8, "log10_rate_constant_per_second": {"r²SCAN+rVV10": [-7.8, -3.0, 0.1], "rev-vdW-DF2": [1.3, 3.8], "optB88-vdW": [-4.1, -0.1, 2.6]}}}, "fastest_reaction_by_r²SCAN+rVV10_at_250_C": {"equation": "HfCl₄ → HfCl₃* + Cl*", "doubts": ["Some of these results are doubtful; see the notes after them."], "sort": "scission of its Hf–Cl bond", "lengths_at_its_top_Å": {"Hf–Cl, parting": 3.11}, "reaction_energy_eV": {"r²SCAN+rVV10": -1.79, "rev-vdW-DF2": -1.26, "optB88-vdW": -1.36, "spread": "0.53 eV (30%)"}, "vibrations": "from the clean face and estimated", "log10_prefactor_per_second_at_250_C": 13.1, "notes_on_the_results": {"doubts": ["By r²SCAN+rVV10 at 250 °C its product mostly falls back, so its rate rests on the assumed further step, and would be higher if that is quicker, as when its parts move apart on the metal or one of them desorbs.", "Its saddle wasn't followed down to the reactants and the products.", "The search moved inhibitors by up to 3.8 Å across the face, and the energies include that. No barrier to those moves was calculated, so the layer may block more than this shows."]}}, "notes_on_the_results": {"doubts": ["The search moved inhibitors by up to 1.9 Å across the face, and the energies include that. No barrier to those moves was calculated, so the layer may block more than this shows."]}}, "HfO₂": {"note": "These take the layer as given, though r²SCAN+rVV10 doesn't show it to stay at 150 or 250 or 350 °C.", "cell": "1.19 nm², with 126 atoms in the slab and its layer, 1×1 k-points and a cutoff of 540 eV", "doubts": ["Some of these results are doubtful; see the notes after them."], "not_searched": ["The products of scission of its Hf–Cl bond were only the bound precursor, with a bridging ligand."], "whole_molecule": {"held_by": "bonding of its Hf to the face's O, bonding of its Cl to the face's Hf and hydrogen bonding of its Cl to the face's H", "shortest_distances_Å": {"its Cl to the face's Hf": 2.79, "its Hf to the face's O": 2.11}, "height_of_its_Hf_above_the_undisturbed_layer's_highest_heavy_atom_Å": -2.7, "bader_charge_of_the_bound_molecule_e": -0.12, "binding_energy_eV": {"r²SCAN+rVV10": -2.25, "rev-vdW-DF2": -1.85, "optB88-vdW": -2.16, "HSE06-D3(BJ)": -2.49, "ωB97M-V": -2.45, "spread": "0.64 eV (28%)"}, "vibrations": "estimated", "desorption": {"log10_prefactor_per_second_at_250_C": 17.4, "log10_rate_constant_per_second": {"r²SCAN+rVV10": [-9.1, -4.0, -0.6], "rev-vdW-DF2": [-4.4, -0.2, 2.6], "optB88-vdW": [-8.0, -3.2, 0.1], "HSE06-D3(BJ)": [-12.0, -6.4, -2.6], "ωB97M-V": [-11.6, -6.0, -2.3], "spread": [7.6, 6.2, 5.2]}}}, "fastest_reaction_by_r²SCAN+rVV10_at_250_C": {"doubts": ["Some of these results are doubtful; see the notes after them."], "sort": "exchange of its Cl with the face's O–H", "lengths_at_its_top_Å": {"O–H, parting": 1.64, "H–Cl, forming": 1.35, "Hf–O, forming": 1.95}, "reaction_energy_with_the_by_product_in_the_gas_eV": {"r²SCAN+rVV10": -0.74, "rev-vdW-DF2": -0.52, "optB88-vdW": -0.74, "HSE06-D3(BJ)": -0.97, "ωB97M-V": -0.85, "spread": "0.45 eV (61%)"}, "desorption_barrier_of_the_by_product_eV": {"r²SCAN+rVV10": 0.21, "rev-vdW-DF2": 0.21, "optB88-vdW": 0.28, "HSE06-D3(BJ)": 0.22, "ωB97M-V": 0.19, "spread": "0.09 eV (43%)"}, "vibrations": "calculated and from the clean face and estimated", "log10_prefactor_per_second_at_250_C": 13.1, "notes_on_the_results": {"doubts": ["Other bonds changed too, or an inhibitor was pushed up, and the energies include that."]}}, "notes_on_the_results": {"doubts": ["Other bonds changed too, or an inhibitor was pushed up, and the energies include that."]}}}, "comparison": {"about": "These are calculated steps on ideal slabs, and no forecast of whether or where a film grows, even where the methods agree. A rule that we built on such steps called 22 of 50 published cases of selective deposition rightly (44%), where always saying “no selectivity” gets 25. What follows comes from the same states as the rates above. The precursor's uptake is how often an empty site gains it for at least a second. Where the bound molecule stays that long, every collision is assumed to count, less any that a calculated saddle before that state turns back. Otherwise it's the collisions times the chance of its likeliest reaction that leaves its central atom there. It has a range where a product can fall back or carry that atom off, or where the whole molecule, if it ignored its neighbours, would fill most sites but leaves within a second, as the further step that uses that state up takes a second or no time. Where r²SCAN+rVV10 has a by-product leave within that second, its calculated exit is the further step, and gives no range. By our own criterion the inhibitor stays where a lone molecule takes the layer's form within 100 s at 100 Pa, and then can't return to the gas within a second. A form that loses an H to a metal, or an acidic one to a bare metallic nitride's N or a metal's adsorbed O (whose hop to the metal is assumed), stays instead unless it's over 0.2 eV uphill in free energy, with that H adsorbed or gone as H₂ at 0.1 Pa, and always where we lack the H's energy. The layer is then taken to be complete, unless heat removes one of its molecules, or takes one over the top of a scission on a metal (other than a β hydrogen's), within a second, which may only thin it, and the precursor then has no rate. Nor has it where a form that wouldn't last crosses such a top, or loses one of two fragments other than H, sooner than it returns to the gas. Otherwise, where no form stays the surface is taken to be clean, though a few molecules may still break there, and where only another form does, whose layer wasn't calculated, the precursor has no rate. A layer is full by our own cut-off on what a further molecule gains, and a missing molecule's site is as it was before the inhibitor came. Further bonds, cross-links and reactions of a molecule's leftover ligands are left out, and only a few sorts of loss were searched. A form that has given off a by-product is assumed not to return, though on a hydroxylated oxide it might, by taking a neighbouring OH's proton.", "the_inhibitor's_fate": {"Cu(111)": {"note": "These leave out its decomposition, which has no calculated rate.", "r²SCAN+rVV10": ["stays but may not fill its layer", "stays but may not fill its layer", "stays only if its by-product can't return"], "rev-vdW-DF2": ["doesn't stay", "doesn't stay", "doesn't stay"], "optB88-vdW": ["reacts too slowly to stay", "doesn't stay", "doesn't stay"]}, "HfO₂": {"r²SCAN+rVV10": ["has no known fate (its layer's energies and a lone molecule's disagree)", "thins or decomposes", "thins or decomposes"], "rev-vdW-DF2": ["has no known fate (its layer's energies and a lone molecule's disagree)", "thins or decomposes", "thins or decomposes"], "optB88-vdW": ["has no known fate (its layer's energies and a lone molecule's disagree)", "thins or decomposes", "thins or decomposes"], "HSE06-D3(BJ)": ["thins or decomposes", "thins or decomposes", "thins or decomposes"], "ωB97M-V": ["thins or decomposes", "thins or decomposes", "thins or decomposes"]}}, "log10_of_the_precursor's_uptake_on_Cu(111)_over_that_on_HfO₂": {"without the inhibitor": {"r²SCAN+rVV10": ["-3.0 to 0.0", "-5.5 to 0.0", "-7.2 to 0.0"], "rev-vdW-DF2": ["-8.8 to 0.0", "-10.2 to 0.0", "-11.1 to -0.1"], "optB88-vdW": ["-8.1 to 0.0", "-9.6 to 0.0", "-10.6 to 0.0"], "spread": [5.8, 4.7, 3.9]}}, "at_250_C": {"without the inhibitor": "By r²SCAN+rVV10, on Cu(111) the precursor is taken up by reacting (HfCl₄ → HfCl₃* + Cl*), at about 10^-1 s⁻¹, or at about 10^4 s⁻¹ if that product, which can fall back, is used up at once. On HfO₂ the precursor binds by 2.8 eV and stays, and is assumed to be taken up at every collision, which is an upper limit, as any barrier on its way in is left out. Its calculated uptake is left undecided between the two by all 3 methods."}}, "run_times": {"about": "Measured hours of all the calculations that this pair draws on, most of which other records share. A card is a GPU.", "programs": ["dft", "dft", "PET-MAD-S 1.6.0", "dft-python", "simple-dftd3 1.7"], "r²SCAN+rVV10": {"core_hours": 1024.67}, "rev-vdW-DF2": {"core_hours": 154.28}, "optB88-vdW": {"core_hours": 159.27}, "HSE06-D3(BJ)": {"core_hours": 6.6, "card_hours": 0.31}, "ωB97M-V": {"core_hours": 152.28, "card_hours": 0.59}, "searches, and other runs": {"core_hours": 536.81, "card_hours": 0.31}}}